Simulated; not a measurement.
{"formula": "Ba6PdPtAg2", "space_group": "P2_1/c", "property": "electric field gradients and quadrupole couplings", "method": {"name": "r²SCAN", "program": "our DFT code", "known_error": "These runs use's own PAW data, which differ from the ground state's."}, "notes": ["The gradients are for atoms at rest. Vzz is the tensor's principal value of largest size. A coupling is the size of eQVzz/h, for the isotope's tabulated quadrupole moment Q (Stone, IAEA, INDC(NDS)-0833, 2021). A site's number counts its element's sites in the structure's order.", "Spin–orbit coupling is left out, which can move the gradients at and beside Pt. In our tests it moved some heavy elements' by next to nothing, and Bi's in Bi₂Se₃ by over half.", "At Ba1, Ba2, Ba3, Pd and Ag, a coarser mesh of k-points may change the gradient by up to a quarter, or by 0.04 × 10²¹ V/m² where it is small.", "We haven't compared a gradient at Pt with measurement, so the known error doesn't cover it."], "caution": "Some of these results are doubtful; see the notes after them.", "values": {"sites": {"Ba1": {"Vzz_1e21_V_per_m2": -6.43, "asymmetry": 0.33, "isotope": "137Ba", "quadrupole_coupling_size_MHz": 36.7, "highest_NQR_line_MHz": 18.7}, "Ba2": {"Vzz_1e21_V_per_m2": -6.62, "asymmetry": 0.23, "isotope": "137Ba", "quadrupole_coupling_size_MHz": 37.8, "highest_NQR_line_MHz": 19.0}, "Ba3": {"Vzz_1e21_V_per_m2": 4.41, "asymmetry": 0.94, "isotope": "137Ba", "quadrupole_coupling_size_MHz": 25.2, "highest_NQR_line_MHz": 14.3}, "Pd": {"Vzz_1e21_V_per_m2": -1.39, "asymmetry": 0.71, "isotope": "105Pd", "quadrupole_coupling_size_MHz": 22.2, "highest_NQR_line_MHz": 6.15}, "Pt": {"Vzz_1e21_V_per_m2": -3.47, "asymmetry": 0.85, "Vzz_axis": "at 85° to its shortest bond (to Ba)"}, "Ag": {"Vzz_1e21_V_per_m2": 2.66, "asymmetry": 0.76}}}, "structure": {"cell": {"a": 7.94, "b": 8.761, "c": 14.169, "beta": 123.72}, "sites": [["Ba", "4e", 0.1169, 0.1828, 0.4375], ["Ba", "4e", 0.2602, 0.6868, 0.4357], ["Ba", "4e", 0.3839, 0.0383, 0.2513], ["Pd", "2a", 0, 0, 0], ["Pt", "2d", 0.5, 0, 0.5], ["Ag", "4e", 0.2026, 0.1039, 0.7495]], "relaxed_in": "r²SCAN", "starting_structure": "a calculated one from the Alexandria database"}, "ground_state": {"method": "r²SCAN", "program": "our DFT code", "energy_above_hull_meV_per_atom": 32, "magnetic_order": "none"}, "notes_on_the_results": {"notes": ["By Löwdin's projections in our DFT code, Pt's d orbitals hold 9.19 electrons, and dxy + dx²−y² − (dxz + dyz)/2 − dz² is −0.01, with z along the axis of Vzz. These counts move charge from anions to cations, so they compare only between sites with like neighbours, and to about 0.03 electron. A positive imbalance makes Vzz more positive, but uneven p orbitals, which aren't counted, often outweigh it.", "The gradient at Pd and Pt is what is left of large parts that cancel. In our repeats of gradients over 0.3 × 10²¹ V/m² that passed our other checks, our DFT code's and VASP's sizes differed by over a quarter at 3 of 36 sites of Pd.", "Where the asymmetry is near 1, Vzz's sign and axis say little."]}, "run_times": {"this_property": ["Our DFT code, r²SCAN single point with electric field gradients (20 atoms, 252 k-points): 2.0 min on 16 vCPUs (Intel Xeon).", "Our DFT code, r²SCAN single point with electric field gradients on a coarser k-mesh as a check (20 atoms, 120 k-points): 3.8 min on 4 vCPUs (Intel Xeon).", "Our DFT code, r²SCAN single point (20 atoms, 120 k-points): 72 s on 16 vCPUs (Intel Xeon).", "Together these used 66 vCPU-minutes."]}}